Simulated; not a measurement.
{"formula": "SrB2S4", "space_group": "P2_1/c", "property": "spin–orbit splittings at the band edges", "method": {"name": "r²SCAN with spin–orbit coupling", "program": "dft", "known_error": "In our tests on 11 semiconductors with no atom heavier than tellurium, r²SCAN's split-off energies were typically 5% under the measured ones (in Carrier and Wei, arXiv:cond-mat/0403409), while its gaps are usually too narrow, and its spin splittings have had only one test against measurement (Sakano et al., arXiv:1205.3005)."}, "notes": ["The bands, and so the gap, were made self-consistent with spin–orbit coupling, with no atom moved.", "The crystal has an inversion, which with time reversal keeps every level twofold, so no band's spins are split.", "The remaining notes are on the crystal's structure and ground state.", "The gap in r²SCAN is typically 20 to 30% too narrow, by our tests."], "values": {"r²SCAN_gap_without_the_coupling_eV": 3.12, "r²SCAN_gap_with_the_coupling_eV": 3.12, "valence_top_at": "Γ", "conduction_bottom_at": "Γ", "valence_spin_splitting_meV": 0, "valence_spin_splitting_coefficient_α_eV_Å": 0, "conduction_spin_splitting_meV": 0, "conduction_spin_splitting_coefficient_α_eV_Å": 0}, "structure": {"cell": {"a": 6.513, "b": 14.203, "c": 6.12, "beta": 109.98}, "sites": [["Sr", "4e", 0.1894, 0.1034, 0.3044], ["B", "4e", 0.2706, 0.7278, 0.8203], ["B", "4e", 0.4653, 0.5839, 0.5689], ["S", "4e", 0.0855, 0.7389, 0.0064], ["S", "4e", 0.2674, 0.0077, 0.8564], ["S", "4e", 0.3703, 0.5997, 0.83], ["S", "4e", 0.4728, 0.1958, 0.0608]], "relaxed_in": "r²SCAN", "starting_structure": "a measured one from the Crystallography Open Database"}, "ground_state": {"method": "r²SCAN", "program": "dft", "energy_above_hull_meV_per_atom": 0, "magnetic_order": "none"}, "notes_on_the_results": {"notes": ["Without the coupling, neither edge is a threefold level that lies clear of the other bands, so no split-off energy is given."]}, "run_times": {"this_property": ["r²SCAN+SOC single point with band energies (28 atoms, 20 k-points, with a search for the band edges over many further k-points): 7.9 min on 16 vCPUs (AMD EPYC)."]}}